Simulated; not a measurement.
{"formula": "Sr3USc2As6", "space_group": "C2/m", "property": "orbital make-up of the electronic states", "method": {"name": "r²SCAN+rVV10, with Löwdin's projections of the states", "program": "our DFT code", "known_error": "In our tests on 61 crystals, our DFT code and VASP agreed within 0.05 eV on a centre and 1 point on a share nine times in ten, but another choice of orbitals often changes a share by 10 to 60% of itself, and typically moves a centre by 0.1 eV, or by 0.3 for an early metal's d and 0.7 for a metal's p."}, "notes": ["Our DFT code projects the states on free atoms' orbitals, made orthogonal by Löwdin's method, and our own script averages over energy, so counts and shares are approximate.", "A shell's centre is the mean energy of the middle 80% of its filled states, over all its element's atoms, and its marks are the means around their 10% and 90% points. Its count includes its share of the bonds, so a formally empty shell has one too.", "Energies are from the valence-band top, and states are counted down to −12 eV, or −17 for U 6d, Sc 3d, As 4s and As 4p. A shell may have gaps between its marks, so its centre is a mean and needn't be a level. Weight in a distant band can pull a mark far out, and the centre too.", "In reality the 5f states of U are much changed by spin–orbit coupling and by correlation, which are left out, so their figures are only a rough guide.", "The shares of the highest filled and the lowest empty state are means over any states that are degenerate with them. Those within 0.3 eV can differ, since a flatter band nearby can outweigh that state.", "The rest of the states lies in shells that aren't named, such as most elements' outer s, or in no orbital, as between the atoms. Most metals' empty p shells aren't projected on, so their neighbours' counts and shares take in part of that weight.", "The empty d shell of Sr is projected on for the shares, and not for the counts.", "The d shells of Sr, U and Sc are wide enough to take in part of the neighbours' states, so their weight in the filled states can be too high.", "The remaining notes are on the crystal's structure and ground state.", "With spin–orbit coupling a gap in r²SCAN+rVV10 is usually too narrow, so it needn't be nearer the real one than the gap without."], "caution": "The crystal's structure or ground state is in some doubt; see the notes after the results.", "values": {"filled_shells": {"U 6d": {"electrons_per_atom": 3.0, "centre_eV": null, "lower_mark_eV": null, "upper_mark_eV": -1.1}, "U 5f": {"electrons_per_atom": 2.7, "centre_eV": -0.59, "lower_mark_eV": -1.6, "upper_mark_eV": -0.2}, "Sc 3d": {"electrons_per_atom": 1.6, "centre_eV": null, "lower_mark_eV": null, "upper_mark_eV": -0.5}, "As 4s": {"electrons_per_atom": 1.6, "centre_eV": -9.46, "lower_mark_eV": -10.0, "upper_mark_eV": -8.6}, "As 4p": {"electrons_per_atom": 4.2, "centre_eV": -1.43, "lower_mark_eV": -2.8, "upper_mark_eV": -0.4}}, "shares_within_0.3_eV_of_the_valence_band_top_percent": {"As 4p": 57, "U 5f": 26, "Sr 4d": 10, "Sc 3d": 3, "U 6d": 1, "the rest": 2}, "shares_within_0.3_eV_of_the_conduction_band_bottom_percent": {"U 5f": 90, "Sr 4d": 4, "Sc 3d": 3, "As 4p": 1, "U 6d": 1, "the rest": 1}, "shares_of_the_highest_filled_state_percent": {"U 5f": 61, "As 4p": 37, "Sr 4d": 1, "the rest": 1}, "shares_of_the_lowest_empty_state_percent": {"U 5f": 84, "Sr 4d": 7, "Sc 3d": 5, "U 6d": 2, "the rest": 1}}, "structure": {"cell": {"a": 7.103, "b": 12.297, "c": 7.407, "beta": 108.59}, "sites": [["Sr", "2a", 0, 0, 0], ["Sr", "4g", 0, 0.3314, 0], ["U", "2d", 0, 0.5, 0.5], ["Sc", "4h", 0, 0.1663, 0.5], ["As", "4i", 0.2417, 0, 0.7105], ["As", "8j", 0.2345, 0.3355, 0.7107]], "relaxed_in": "r²SCAN+rVV10", "starting_structure": "a calculated one from the Alexandria database"}, "ground_state": {"method": "r²SCAN+rVV10", "program": "our DFT code", "energy_above_hull_meV_per_atom": 53, "magnetic_order": "none"}, "notes_on_the_results": {"notes": ["Part of U 6d lies far down, among the s bands, which pull its lower mark down to −9.6 eV, and can pull its centre too, which comes out at −3.19 eV, so neither is given as a value.", "Part of Sc 3d lies far down, among the s bands, which pull its lower mark down to −6.2 eV, and can pull its centre too, which comes out at −1.41 eV, so neither is given as a value.", "The remaining notes are on the crystal's structure and ground state.", "At its size, the gap in r²SCAN+rVV10 is typically 20 to 40% too narrow, by our tests, and can be under half the real one."]}, "run_times": {"this_property": ["Our DFT code, r²SCAN+rVV10 single point with density of states, 2 runs (12 atoms, 100 k-points, 800-point k-mesh for the density of states): 92 s to 2.2 min each on 16 vCPUs (Intel Xeon).", "Of these, the runs added for the analysis of the shells (methods run: r²SCAN+rVV10) used 35 vCPU-minutes.", "Of these, the runs added for the analysis of the band edges (methods run: r²SCAN+rVV10) used 25 vCPU-minutes.", "A calculation may also rest on runs that weren't added for it."]}}